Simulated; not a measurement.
{"series": "on several surfaces: EtSH replaces a surface OH with SEt, releasing H₂O", "what_changes": "the surface", "about": "These values are gathered from the members' own records, and the series may have further members that aren't given here. A pair of members is compared in the methods that have both. The methods disagree on it if two put it in opposite orders, each by more than any stated margin, and it's otherwise too close to tell if one is within that margin. Signs are counted likewise. A percentage is null where the mean size is within the margin. Agreement between methods doesn't show that they're right.", "quantities": [{"quantity": "the barrier from the lowest earlier minimum on the surface to the saddle, in eV"}, {"quantity": "the largest rise on the whole way from the reactants to the products, any desorption included, in eV", "methods_and_checks": [{"for": ["amorphous SiO₂ with 4.1 OH per nm²", "α-cristobalite SiO₂(101) with 4.9 single silanols per nm²"], "about": "Plane-wave PAW DFT on slabs in the DFT code, with no zero-point terms. A learned potential proposed the structures, r²SCAN+rVV10 converged them, and any other method is a single point on those. This sort of step hasn't been checked against measurements. Where 17 of our saddles' energies from the gas were set against experiments, mostly for small molecules on silicon and metals, r²SCAN+rVV10 was off by 0.38 eV on average (70% of their mean size), and too low in 16. On the same structures the error was 0.30 eV (55%) in rev-vdW-DF2, 0.28 eV (51%) in RPBE. RPBE has no dispersion term, so can put a state that dispersion binds, as it does a large adsorbed molecule, far too high. The methods' agreement is therefore also counted without it. A value “on a cluster” is a hybrid's on the slab, corrected to the named method on a cluster that is cut from it, and so isn't independent of that hybrid's."}, {"for": ["hydroxylated MgO(111), with 13.1 bridging OH per nm²", "hydroxylated anatase TiO₂(001), with 4.7 terminal OH per nm²", "hydroxylated bixbyite In₂O₃(111), with 3.4 bridging OH per nm²", "hydroxylated bixbyite Y₂O₃(111), with 3.1 bridging OH per nm²", "hydroxylated hexagonal La₂O₃(0001), with 10.0 OH per nm²", "hydroxylated monoclinic HfO₂(-111), with 2.3 terminal OH and 2.3 bridging OH per nm²", "hydroxylated monoclinic ZrO₂(-111), with 4.5 bridging OH per nm²", "hydroxylated wurtzite ZnO(0001), with 5.6 bridging OH per nm²", "hydroxylated α-Al₂O₃(0001), with 15.3 bridging OH per nm²", "hydroxylated β-Ga₂O₃(010), with 5.8 terminal OH and 5.8 bridging OH per nm²"], "about": "Plane-wave PAW DFT on slabs in the DFT code, with no zero-point terms. A learned potential proposed the structures, r²SCAN+rVV10 converged them, and any other method is a single point on those. This sort of step hasn't been checked against measurements. Where 17 of our saddles' energies from the gas were set against experiments, mostly for small molecules on silicon and metals, r²SCAN+rVV10 was off by 0.38 eV on average (70% of their mean size), and too low in 16. On the same structures the error was 0.30 eV (55%) in rev-vdW-DF2, 0.28 eV (51%) in RPBE. RPBE has no dispersion term, so can put a state that dispersion binds, as it does a large adsorbed molecule, far too high. The methods' agreement is therefore also counted without it."}], "members": [{"member": "amorphous SiO₂ with 4.1 OH per nm²", "note": "It lies at whichever site of one amorphous patch its own search chose, so a difference from another member can be that of their sites.", "r²SCAN+rVV10": 1.83, "CCSD(T) on a cluster": 2.16, "HSE06-D3(BJ)": 1.96, "rev-vdW-DF2": 1.79, "RPBE": 1.96, "ωB97M-V": 2.06}, {"member": "hydroxylated MgO(111), with 13.1 bridging OH per nm²", "note": "No saddle was found, and the barrier is unknown."}, {"member": "hydroxylated anatase TiO₂(001), with 4.7 terminal OH per nm²", "note": "Its own record lists a doubt. It counts from the gas bound at another site.", "r²SCAN+rVV10": 1.0, "HSE06-D3(BJ)": 0.95, "rev-vdW-DF2": 0.9, "RPBE": 1.26, "ωB97M-V": 1.05}, {"member": "hydroxylated bixbyite In₂O₃(111), with 3.4 bridging OH per nm²", "note": "Only a later part of the step has a saddle."}, {"member": "hydroxylated bixbyite Y₂O₃(111), with 3.1 bridging OH per nm²", "note": "Its own record lists a doubt. DFT also found a path with no barrier, whose end or products lie higher.", "r²SCAN+rVV10": 0.61, "HSE06-D3(BJ)": 0.55, "rev-vdW-DF2": 0.56, "ωB97M-V": 0.5}, {"member": "hydroxylated hexagonal La₂O₃(0001), with 10.0 OH per nm²", "note": "Only a later part of the step has a saddle."}, {"member": "hydroxylated monoclinic HfO₂(-111), with 2.3 terminal OH and 2.3 bridging OH per nm²", "note": "Its own record lists a doubt. It counts from the gas bound at another site.", "r²SCAN+rVV10": 1.2, "HSE06-D3(BJ)": 1.05, "rev-vdW-DF2": 1.08, "RPBE": 0.48, "ωB97M-V": 1.16}, {"member": "hydroxylated monoclinic ZrO₂(-111), with 4.5 bridging OH per nm²", "note": "A path with no barrier was found. The rise from the adsorbed complex is unknown."}, {"member": "hydroxylated wurtzite ZnO(0001), with 5.6 bridging OH per nm²", "note": "Only a later part of the step has a saddle."}, {"member": "hydroxylated α-Al₂O₃(0001), with 15.3 bridging OH per nm²", "note": "Its value was withheld."}, {"member": "hydroxylated β-Ga₂O₃(010), with 5.8 terminal OH and 5.8 bridging OH per nm²", "note": "Its own record lists a doubt. It counts from the gas bound at another site.", "r²SCAN+rVV10": 0.69, "HSE06-D3(BJ)": 0.5, "rev-vdW-DF2": 0.5, "RPBE": 0.58, "ωB97M-V": 0.6}, {"member": "α-cristobalite SiO₂(101) with 4.9 single silanols per nm²", "r²SCAN+rVV10": 1.61, "CCSD(T) on a cluster": 1.84, "HSE06-D3(BJ)": 1.62, "rev-vdW-DF2": 1.54, "RPBE": 1.66, "ωB97M-V": 1.74}], "agreement": {"margin": 0.03, "all methods but CCSD(T) on a cluster and RPBE": {"on_each_member's_sign": {"agree": 6, "disagree": 0}, "on_each_pair's_order": {"agree": 14, "disagree": 1}}, "all methods": {"on_each_member's_sign": {"agree": 6, "disagree": 0}, "on_each_pair's_order": {"agree": 12, "disagree": 3}}, "HSE06-D3(BJ) against r²SCAN+rVV10": {"on_each_member's_sign": {"agree": 6, "disagree": 0}, "on_each_pair's_order": {"agree": 14, "disagree": 1}, "mean_difference": -0.0517, "mean_absolute_difference_as_percent_of_the_mean_size": 8.5, "mean_absolute_difference_in_changes_between_members_as_percent_of_their_mean_size": 23.1}, "rev-vdW-DF2 against r²SCAN+rVV10": {"on_each_member's_sign": {"agree": 6, "disagree": 0}, "on_each_pair's_order": {"agree": 14, "disagree": 1}, "mean_difference": -0.095, "mean_absolute_difference_as_percent_of_the_mean_size": 8.2, "mean_absolute_difference_in_changes_between_members_as_percent_of_their_mean_size": 10.9}, "ωB97M-V against r²SCAN+rVV10": {"on_each_member's_sign": {"agree": 6, "disagree": 0}, "on_each_pair's_order": {"agree": 15, "disagree": 0}, "mean_difference": 0.0283, "mean_absolute_difference_as_percent_of_the_mean_size": 9.4, "mean_absolute_difference_in_changes_between_members_as_percent_of_their_mean_size": 27.0}, "RPBE against r²SCAN+rVV10": {"on_each_member's_sign": {"agree": 5, "disagree": 0}, "on_each_pair's_order": {"agree": 8, "disagree": 2}, "mean_difference": -0.078, "mean_absolute_difference_as_percent_of_the_mean_size": 20.1, "mean_absolute_difference_in_changes_between_members_as_percent_of_their_mean_size": 76.1}, "CCSD(T) on a cluster against r²SCAN+rVV10": {"on_each_member's_sign": {"agree": 2, "disagree": 0}, "on_each_pair's_order": {"agree": 1, "disagree": 0}, "mean_difference": 0.28, "mean_absolute_difference_as_percent_of_the_mean_size": 16.3, "mean_absolute_difference_in_changes_between_members_as_percent_of_their_mean_size": 45.5}}}, {"quantity": "the saddle's energy from the gas, in eV"}, {"quantity": "the adsorption energy, in eV", "methods_and_checks": [{"for": ["amorphous SiO₂ with 4.1 OH per nm²", "α-cristobalite SiO₂(101) with 4.9 single silanols per nm²"], "about": "Plane-wave PAW DFT on slabs in the DFT code, with no zero-point terms. A learned potential proposed the structures, r²SCAN+rVV10 converged them, and any other method is a single point on those. This sort of step hasn't been checked against measurements. Where 17 of our saddles' energies from the gas were set against experiments, mostly for small molecules on silicon and metals, r²SCAN+rVV10 was off by 0.38 eV on average (70% of their mean size), and too low in 16. On the same structures the error was 0.30 eV (55%) in rev-vdW-DF2, 0.28 eV (51%) in RPBE. RPBE has no dispersion term, so can put a state that dispersion binds, as it does a large adsorbed molecule, far too high. The methods' agreement is therefore also counted without it. A value “on a cluster” is a hybrid's on the slab, corrected to the named method on a cluster that is cut from it, and so isn't independent of that hybrid's."}, {"for": ["hydroxylated MgO(111), with 13.1 bridging OH per nm²", "hydroxylated anatase TiO₂(001), with 4.7 terminal OH per nm²", "hydroxylated bixbyite In₂O₃(111), with 3.4 bridging OH per nm²", "hydroxylated bixbyite Y₂O₃(111), with 3.1 bridging OH per nm²", "hydroxylated hexagonal La₂O₃(0001), with 10.0 OH per nm²", "hydroxylated monoclinic HfO₂(-111), with 2.3 terminal OH and 2.3 bridging OH per nm²", "hydroxylated monoclinic ZrO₂(-111), with 4.5 bridging OH per nm²", "hydroxylated wurtzite ZnO(0001), with 5.6 bridging OH per nm²", "hydroxylated α-Al₂O₃(0001), with 15.3 bridging OH per nm²", "hydroxylated β-Ga₂O₃(010), with 5.8 terminal OH and 5.8 bridging OH per nm²"], "about": "Plane-wave PAW DFT on slabs in the DFT code, with no zero-point terms. A learned potential proposed the structures, r²SCAN+rVV10 converged them, and any other method is a single point on those. This sort of step hasn't been checked against measurements. Where 17 of our saddles' energies from the gas were set against experiments, mostly for small molecules on silicon and metals, r²SCAN+rVV10 was off by 0.38 eV on average (70% of their mean size), and too low in 16. On the same structures the error was 0.30 eV (55%) in rev-vdW-DF2, 0.28 eV (51%) in RPBE. RPBE has no dispersion term, so can put a state that dispersion binds, as it does a large adsorbed molecule, far too high. The methods' agreement is therefore also counted without it."}], "members": [{"member": "amorphous SiO₂ with 4.1 OH per nm²", "note": "It lies at whichever site of one amorphous patch its own search chose, so a difference from another member can be that of their sites.", "r²SCAN+rVV10": -0.76, "CCSD(T) on a cluster": -0.74, "HSE06-D3(BJ)": -0.86, "rev-vdW-DF2": -0.76, "RPBE": -0.13, "ωB97M-V": -0.74}, {"member": "hydroxylated MgO(111), with 13.1 bridging OH per nm²", "note": "Its own record lists a doubt.", "r²SCAN+rVV10": -0.43, "HSE06-D3(BJ)": -0.52, "rev-vdW-DF2": -0.36, "RPBE": 0.21, "ωB97M-V": -0.42}, {"member": "hydroxylated anatase TiO₂(001), with 4.7 terminal OH per nm²", "note": "Its own record lists a doubt.", "r²SCAN+rVV10": -0.68, "HSE06-D3(BJ)": -0.76, "rev-vdW-DF2": -0.56, "RPBE": 0.23, "ωB97M-V": -0.65}, {"member": "hydroxylated bixbyite In₂O₃(111), with 3.4 bridging OH per nm²", "note": "Its own record lists a doubt. Its path starts with one bond already parted, for which no saddle was located. Its barrier is out of a deeper well, in which a bond has already changed.", "r²SCAN+rVV10": -0.88, "HSE06-D3(BJ)": -0.92, "rev-vdW-DF2": -0.72, "RPBE": 0.14, "ωB97M-V": -0.84}, {"member": "hydroxylated bixbyite Y₂O₃(111), with 3.1 bridging OH per nm²", "note": "Its own record lists a doubt.", "r²SCAN+rVV10": -0.83, "HSE06-D3(BJ)": -0.99, "rev-vdW-DF2": -0.74, "RPBE": -0.08, "ωB97M-V": -0.75}, {"member": "hydroxylated hexagonal La₂O₃(0001), with 10.0 OH per nm²", "note": "Its own record lists a doubt. Its path starts with one bond already parted, for which no saddle was located. Its barrier is out of a deeper well, in which a bond has already changed.", "r²SCAN+rVV10": -0.63, "HSE06-D3(BJ)": -0.7, "rev-vdW-DF2": -0.52, "RPBE": 0.25, "ωB97M-V": -0.58}, {"member": "hydroxylated monoclinic HfO₂(-111), with 2.3 terminal OH and 2.3 bridging OH per nm²", "note": "Its own record lists a doubt.", "r²SCAN+rVV10": -1.12, "HSE06-D3(BJ)": -1.19, "rev-vdW-DF2": -0.97, "RPBE": -0.07, "ωB97M-V": -1.1}, {"member": "hydroxylated monoclinic ZrO₂(-111), with 4.5 bridging OH per nm²", "note": "Its own record lists a doubt.", "r²SCAN+rVV10": -0.93, "HSE06-D3(BJ)": -1.04, "rev-vdW-DF2": -0.81, "RPBE": 0.04, "ωB97M-V": -0.95}, {"member": "hydroxylated wurtzite ZnO(0001), with 5.6 bridging OH per nm²", "note": "Its own record lists a doubt. In its adsorbed state a bond of the surface's own has already changed. Its path starts with one bond already parted, for which no saddle was located. Its barrier is out of a deeper well, in which a bond has already changed.", "r²SCAN+rVV10": -0.7, "HSE06-D3(BJ)": -0.71, "rev-vdW-DF2": -0.57, "RPBE": 0.27, "ωB97M-V": -0.63}, {"member": "hydroxylated α-Al₂O₃(0001), with 15.3 bridging OH per nm²", "note": "Its own record lists a doubt. Its largest rise ends at a product far above its lowest.", "r²SCAN+rVV10": -0.53, "HSE06-D3(BJ)": -0.6, "rev-vdW-DF2": -0.48, "RPBE": 0.16, "ωB97M-V": -0.49}, {"member": "hydroxylated β-Ga₂O₃(010), with 5.8 terminal OH and 5.8 bridging OH per nm²", "note": "Its own record lists a doubt.", "r²SCAN+rVV10": -0.88, "HSE06-D3(BJ)": -0.83, "rev-vdW-DF2": -0.72, "RPBE": 0.23, "ωB97M-V": -0.81}, {"member": "α-cristobalite SiO₂(101) with 4.9 single silanols per nm²", "r²SCAN+rVV10": -0.64, "CCSD(T) on a cluster": -0.6, "HSE06-D3(BJ)": -0.69, "rev-vdW-DF2": -0.6, "RPBE": -0.05, "ωB97M-V": -0.6}], "agreement": {"margin": 0.03, "all methods but CCSD(T) on a cluster and RPBE": {"on_each_member's_sign": {"agree": 12, "disagree": 0}, "on_each_pair's_order": {"agree": 55, "disagree": 5, "too_close_to_tell": 6}}, "all methods": {"on_each_member's_sign": {"agree": 4, "disagree": 8}, "on_each_pair's_order": {"agree": 34, "disagree": 19, "too_close_to_tell": 13}}, "HSE06-D3(BJ) against r²SCAN+rVV10": {"on_each_member's_sign": {"agree": 12, "disagree": 0}, "on_each_pair's_order": {"agree": 58, "disagree": 2, "too_close_to_tell": 6}, "mean_difference": -0.0667, "mean_absolute_difference_as_percent_of_the_mean_size": 10.0, "mean_absolute_difference_in_changes_between_members_as_percent_of_their_mean_size": 26.3}, "rev-vdW-DF2 against r²SCAN+rVV10": {"on_each_member's_sign": {"agree": 12, "disagree": 0}, "on_each_pair's_order": {"agree": 56, "disagree": 3, "too_close_to_tell": 7}, "mean_difference": 0.1, "mean_absolute_difference_as_percent_of_the_mean_size": 13.3, "mean_absolute_difference_in_changes_between_members_as_percent_of_their_mean_size": 26.9}, "ωB97M-V against r²SCAN+rVV10": {"on_each_member's_sign": {"agree": 12, "disagree": 0}, "on_each_pair's_order": {"agree": 61, "disagree": 0, "too_close_to_tell": 5}, "mean_difference": 0.0375, "mean_absolute_difference_as_percent_of_the_mean_size": 5.4, "mean_absolute_difference_in_changes_between_members_as_percent_of_their_mean_size": 14.8}, "RPBE against r²SCAN+rVV10": {"on_each_member's_sign": {"agree": 4, "disagree": 8}, "on_each_pair's_order": {"agree": 34, "disagree": 19, "too_close_to_tell": 13}, "mean_difference": 0.851, "mean_absolute_difference_as_percent_of_the_mean_size": 113.3, "mean_absolute_difference_in_changes_between_members_as_percent_of_their_mean_size": 97.3}, "CCSD(T) on a cluster against r²SCAN+rVV10": {"on_each_member's_sign": {"agree": 2, "disagree": 0}, "on_each_pair's_order": {"agree": 1, "disagree": 0}, "mean_difference": 0.03, "mean_absolute_difference_as_percent_of_the_mean_size": 4.3, "mean_absolute_difference_in_changes_between_members_as_percent_of_their_mean_size": 16.7}}}, {"quantity": "the reaction energy, in eV"}]}